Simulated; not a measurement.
{"guest": "Ge", "face": "Ni(111)", "about": "Ge in place of Ni, from the face inwards. That bears on whether it gathers at the face of a growing film of Ni, or is buried in it.", "method": "Plane-wave PAW DFT in VASP 6.6.1, with its usual datasets at 450 eV. rev-vdW-DF2 made the structures, from the proposals of the learned potential PET-MAD. RPBE, BEEF-vdW and r²SCAN+rVV10 are single points on those, with all lengths scaled to each one's own lattice. The face is an ideal one, in a small cell with no other defect, and energies are electronic unless they say otherwise. The slab is Ni54, 10.1 Å thick with its lowest 18 atoms held, in a cell of 0.48 nm² by 23.6 Å. Its k-mesh is 3×3 for structures and 5×5 for energies, which are extrapolated from a Gaussian smearing of 0.2 eV, and have a dipole correction. The slab is a ferromagnet in every run, and rev-vdW-DF2's nonlocal term has its form for spin. Against rev-vdW-DF2's, lengths are +1.8% in RPBE, +1.2% in BEEF-vdW, -0.6% in r²SCAN+rVV10. The guest is counted from solid Ge, and the atom that it replaces from ferromagnetic solid Ni.", "search": "One Ni atom was replaced in each of 3 of its planes. At each site, PET-MAD relaxed 32 starts up to 1.5 Å off the site, and DFT the lowest one or two that stayed within 2.4 Å of it and left the other atoms on theirs. Any structure in which whole planes of the film had slid was set aside, even if lower, since these values are for the unfaulted film. The guest may be lower between the atoms, on top of the face, or where a neighbour has filled the site, none of which is sought here, and nor is any barrier.", "known_errors": ["Our check against measurements, mostly quoted ones, had only lone atoms in pure metals, with no halogen and only two on a lattice site. It added the interstitials' zero-point energies. For the deepest H's energy against the enthalpy of solution in the bulk, in 14 cases (H), rev-vdW-DF2 was off by a mean 0.11 eV (24% of their mean size), and by 21% in the changes between them, which met our mark. The first figure is 42% in RPBE, 52% in BEEF-vdW and 23% in r²SCAN+rVV10. For the face's state against the deepest, beside the enthalpy of segregation, in 15 cases (C, S, Si and H), rev-vdW-DF2 was off by a mean 0.29 eV (23% of their mean size), and by 56% in the changes between them, which missed our mark. The first figure is 25% in RPBE, 25% in BEEF-vdW and 30% in r²SCAN+rVV10. Those on a lattice site were off by 0.70 eV (50%) and 0.75 eV (79%), against measurements that we had marked beforehand as weak.", "In random samples, the differences between a case's states and tops moved by a mean 0.01 eV (1% of their mean size) and at most 0.10 eV, in 174 cases, with two more k-points each way in rev-vdW-DF2. Lone atoms' formation energies then moved by a mean 0.01 eV (1% of their mean size) and at most 0.14 eV, in 171 cases. The Bader charges' grid wasn't tested.", "Our DFT code, a second code with its own datasets, differed on the energies between states and tops by a mean 0.02 eV (1% of their mean size) and at most 0.14 eV, in 122 cases, and in r²SCAN+rVV10 by a mean 0.02 eV (1% of their mean size) and at most 0.15 eV, in 122 cases. It didn't repeat the formation energies.", "On lattice sites, a larger slab moved those differences in rev-vdW-DF2 by a mean 0.11 eV (13% of their mean size) and at most 0.53 eV, in 18 cases, and the formation energies by a mean 0.09 eV (5% of their mean size) and at most 0.59 eV, in 20 cases.", "Between the atoms, a larger slab moved those differences in rev-vdW-DF2 by a mean 0.08 eV (4% of their mean size) and at most 0.37 eV, in 9 cases, and the formation energies by a mean 0.05 eV (4% of their mean size) and at most 0.20 eV, in 9 cases.", "With three times the starts, on the same potential, 1 of 119 states and 1 of 15 tops were new or over 0.05 eV lower."], "sites": [{"site_under_the_outermost_atoms_Å": 0.0, "the_guest_lies": "in the site", "formation_energy_eV": {"rev-vdW-DF2": -1.64, "RPBE": -1.45, "BEEF-vdW": -1.47, "r²SCAN+rVV10": -1.54, "range": "0.19 eV, 12% of their mean size", "signs": "agree"}, "energy_over_that_at_4.0_Å_eV": {"rev-vdW-DF2": -0.81, "RPBE": -0.72, "BEEF-vdW": -0.7, "r²SCAN+rVV10": -0.74, "range": "0.11 eV, 15% of their mean size", "signs": "agree"}, "in_rev-vdW-DF2": {"move_off_the_site_Å": 0.15, "height_over_the_clean_face's_outermost_atoms_Å": 0.15, "nearest_neighbours_Å": {"Ni": [2.48, 2.48, 2.48, 2.48, 2.48, 2.48, 2.57, 2.57, 2.57]}, "bader_charge_e": 0.14, "largest_move_of_a_film_atom_Å": 0.01, "change_of_the_cell's_moment_μB": -2.0, "it_and_its_neighbours_Å": "Ge 0.00 0.00 0.15; Ni -1.24 2.15 0.01; Ni 1.24 2.15 0.01; Ni -2.48 0.00 0.01; Ni 1.24 -2.14 0.01; Ni 2.48 0.00 0.01; Ni -1.24 -2.14 0.01; Ni -1.23 0.71 -2.00; Ni 1.23 0.71 -2.00; Ni 0.00 -1.42 -2.00"}}, {"site_under_the_outermost_atoms_Å": 2.0, "the_guest_lies": "in the site", "formation_energy_eV": {"rev-vdW-DF2": -0.85, "RPBE": -0.74, "BEEF-vdW": -0.77, "r²SCAN+rVV10": -0.76, "range": "0.11 eV, 14% of their mean size", "signs": "agree"}, "energy_over_that_at_4.0_Å_eV": {"rev-vdW-DF2": -0.02, "RPBE": -0.01, "BEEF-vdW": -0.01, "r²SCAN+rVV10": 0.04, "range": "0.06 eV, of values near zero", "signs": "too near zero to tell"}, "in_rev-vdW-DF2": {"move_off_the_site_Å": 0.02, "height_over_the_clean_face's_outermost_atoms_Å": -1.98, "nearest_neighbours_Å": {"Ni": [2.47, 2.47, 2.47, 2.48, 2.48, 2.48, 2.48, 2.48, 2.48, 2.49, 2.5, 2.5]}, "bader_charge_e": 0.31, "largest_move_of_a_film_atom_Å": 0.04, "change_of_the_cell's_moment_μB": -2.8, "it_and_its_neighbours_Å": "Ge 0.00 0.00 -1.98; Ni -1.24 -0.71 0.04; Ni 0.00 1.43 0.04; Ni 1.24 -0.71 0.04; Ni -2.48 0.00 -1.99; Ni -1.24 2.14 -1.99; Ni 1.24 2.14 -1.98; Ni -1.24 -2.14 -1.98; Ni 1.24 -2.14 -1.98; Ni 2.48 0.00 -1.98; Ni -1.24 0.72 -4.02; Ni 0.00 -1.43 -4.02; Ni 1.24 0.72 -4.02"}}, {"site_under_the_outermost_atoms_Å": 4.0, "the_guest_lies": "in the site", "formation_energy_eV": {"rev-vdW-DF2": -0.84, "RPBE": -0.74, "BEEF-vdW": -0.77, "r²SCAN+rVV10": -0.8, "range": "0.10 eV, 13% of their mean size", "signs": "agree"}, "in_rev-vdW-DF2": {"move_off_the_site_Å": 0.02, "height_over_the_clean_face's_outermost_atoms_Å": -3.99, "nearest_neighbours_Å": {"Ni": [2.48, 2.48, 2.48, 2.48, 2.48, 2.48, 2.49, 2.49, 2.49, 2.49, 2.49, 2.49]}, "bader_charge_e": 0.26, "largest_move_of_a_film_atom_Å": 0.05, "change_of_the_cell's_moment_μB": -2.5, "it_and_its_neighbours_Å": "Ge 0.00 0.00 -3.99; Ni 2.48 0.00 -3.99; Ni 1.24 -2.15 -3.99; Ni -1.24 2.15 -3.99; Ni 1.24 2.15 -3.99; Ni -2.48 0.00 -3.99; Ni -1.24 -2.15 -3.99; Ni 0.00 1.43 -1.95; Ni 0.00 -1.43 -6.03; Ni -1.24 -0.72 -1.95; Ni 1.24 0.72 -6.03; Ni -1.24 0.72 -6.03; Ni 1.24 -0.72 -1.95"}}], "run_times": ["rev-vdW-DF2 single points on a crystal at several volumes in VASP, 2 runs (1 to 2 atoms): 356 to 756 s each on 16 vCPUs (AMD EPYC).", "RPBE single points on a crystal at several volumes in VASP, 2 runs (1 to 2 atoms): 40 to 41 s each on 16 vCPUs (AMD EPYC).", "BEEF-vdW single points on a crystal at several volumes in VASP, 2 runs (1 to 2 atoms): 380 to 414 s each on 16 vCPUs (AMD EPYC).", "r²SCAN+rVV10 single points on a crystal at several volumes in VASP, 2 runs (1 to 2 atoms): 106 to 207 s each on 16 vCPUs (AMD EPYC).", "a search with the learned potential PET-MAD, 4 runs (54 atoms): 45 to 63 s each on 16 vCPUs (AMD EPYC).", "rev-vdW-DF2 relaxation of a slab in VASP, with the learned potential PET-MAD choosing the steps, 5 runs (54 atoms): 1,808 to 2,317 s each on 16 vCPUs (AMD EPYC).", "rev-vdW-DF2 single point on a slab in VASP, with Bader's charges by critic2, 4 runs (54 atoms): 1,649 to 4,289 s each on 16 vCPUs (AMD EPYC, Intel Xeon).", "RPBE, BEEF-vdW and r²SCAN+rVV10 single points on a slab in VASP, 4 runs (54 atoms): 9,039 to 23,690 s each on 16 vCPUs (AMD EPYC, Intel Xeon)."]}